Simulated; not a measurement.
{"formula": "Cu3Al", "space_group": "Fm-3m", "property": "dilute substitutional solute", "of": {"solute": "Bi"}, "method": {"name": "r²SCAN supercell, relaxed in a fixed cell and corrected for its strain", "program": "dft", "known_error": "In pure non-magnetic metals, plain r²SCAN missed 22 measured heats of solution by 0.13 eV on average and up to 0.5, 32 changes of volume by 0.6 Å³ and up to 3.8, with transition metals' the worst, and 18 bindings with a vacancy by 0.07 eV and up to 0.2, and all three heats at saturation were 0.3 to 0.7 eV too high; no compound was checked."}, "notes": ["One atom of Bi took the place of one of Al or Cu in a supercell of 64 atoms that repeats every 10.0 Å, and the atoms were relaxed in the fixed cell. Each of three unlike sites was calculated.", "No site between the atoms was calculated. Each relaxation kept its starting symmetry, so a lower form with less would have been missed. Zero-point motion and the entropy of vibrations are left out.", "An element's sites are numbered in the order in which the structure lists them.", "The remaining notes are on the crystal's structure and ground state.", "A real form can lie above another if it is made at high pressure or temperature. DFT can also misrank two forms, as r²SCAN puts rutile above anatase, and hcp Co above bcc."], "caution": "Some of these results are doubtful; see the notes after them.", "values": {"replaces": "Al", "heat_of_solution_from_its_element_eV": 2.01, "chemical_potential_of_the_replaced_atom_for_that_heat_from_its_element_eV": -0.61, "heat_of_solution_at_saturation_eV": 2.01, "change_of_volume_Å3_per_solute_atom": 14.3}, "structure": {"cell": {"a": 5.782}, "sites": [["Cu", "4a", 0, 0, 0], ["Cu", "8c", 0.25, 0.25, 0.25], ["Al", "4b", 0.5, 0.5, 0.5]], "relaxed_in": "r²SCAN", "starting_structure": "a calculated one from the Materials Project"}, "ground_state": {"method": "r²SCAN", "program": "dft", "energy_above_hull_meV_per_atom": 17, "magnetic_order": "none"}, "notes_on_the_results": {"notes": ["Its heat of solution on Al is 2.01 eV, counted from rhombohedral Bi (space group R-3m). That is for the growth of the host that favours the solute most, with a chemical potential, counted from the element at 0 K, of −0.61 eV for Al, in equilibrium with solid Cu₁₀Al₃ (structure by analogy). It would be 2.93 eV on Cu1 and 3.16 eV on Cu2, in the growth that favours each. None of the compounds of Bi that were calculated would form first in that growth, so the heat at saturation is the same. The higher that is, the less dissolves.", "Relaxing moves the nearest atoms: 14 Cu by 0.10 Å outwards on average. By the cell's stress and the host's bulk modulus, each atom of Bi would swell the crystal by 14.3 Å³, or 118% of a mean atom's volume. For the fixed cell's strain, 0.08 eV has been taken off its energy there. For so large a misfit, larger cells changed the heats by up to 0.2 eV in our tests. No moment was put on the solute.", "The remaining notes are on the crystal's structure and ground state.", "The crystal lies 17 meV per atom above another structure of this formula, one from the Materials Project in space group Pmmn."]}, "run_times": {"this_property": ["Choice of a supercell: 2 s on 16 vCPUs (Intel Xeon).", "r²SCAN single point, 3 runs (4 atoms, 3,456 k-points): 6 to 9 s each on 4 vCPUs (Intel Xeon), summing to 22 s.", "r²SCAN single point, 6 runs (64 atoms): from 28 s (3×3×3 k-mesh, spin-polarised) to 1.7 min (6×6×6 k-mesh) on 16 vCPUs (AMD EPYC), summing to 5.5 min.", "r²SCAN relaxation in a fixed cell, 6 runs (64 atoms, 3×3×3 k-mesh): from 19 s (4 steps) to 45 s (5 steps) on 16 vCPUs (AMD EPYC), summing to 2.8 min.", "Together these used 2.3 vCPU-hours.", "Its runs, timed or not, include those on the perfect crystal, but not any shared ones behind its elements' energies and its competing phases."]}}